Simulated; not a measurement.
{"formula": "La2Ir2Sn", "space_group": "C2/c", "property": "band gap", "method": {"name": "HSE06, without phonons or spin–orbit coupling", "program": "dft", "known_error": "In our tests HSE06 closed several narrow gaps, of up to 0.3 eV, and an optical one of 0.75 eV. A zero can also be false where the real crystal has a lower symmetry."}, "values": {"band_gap_eV": 0.0, "band_gap_with_spin_orbit_eV": null}, "structure": {"cell": {"a": 10.239, "b": 5.781, "c": 8.26, "beta": 103.8}, "sites": [["La", "8f", 0.1462, 0.1606, 0.1476], ["Ir", "8f", 0.1409, 0.3649, 0.495], ["Sn", "4e", 0, 0.6516, 0.25]], "relaxed_in": "r²SCAN", "starting_structure": "a calculated one from the Open Quantum Materials Database"}, "ground_state": {"method": "r²SCAN", "program": "dft", "energy_above_hull_meV_per_atom": 0, "band_gap_eV": 0.0, "band_gap_with_spin_orbit_eV": 0.0, "magnetic_order": "none"}, "notes_on_the_results": {"notes": ["HSE06 with spin–orbit coupling wasn't run, since so plain a metal would have no gap with it either."]}, "run_times": {"this_property": ["HSE06 single point with band energies (10 atoms, 75 k-points, bands at 14 k-points): 32 s on 16 vCPUs (AMD EPYC)."]}}